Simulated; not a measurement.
{"title": "Selective deposition: Ru(tmm)(CO)₃ [tricarbonyl(trimethylenemethane)ruthenium] on a layer of the inhibitor EtI [iodoethane] on bare TiN(100)", "layer": {"each_molecule_binds_by": "EtI → C₂H₅* + I*", "molecules_in_the_full_cell": 3, "molecules_per_nm2": 1.7, "note": "The layer is taken as given here, whether or not it would form and last at a process's temperature."}, "notation": "A star marks what is bound to the surface, and an inhibitor's group is written as its formula in square brackets.", "series": [{"series": "Selective deposition: Ru(tmm)(CO)₃ [tricarbonyl(trimethylenemethane)ruthenium] on a layer of EtI [iodoethane] on each surface", "what_changes": "the surface"}, {"series": "Selective deposition: each precursor on a layer of EtI [iodoethane] on bare TiN(100)", "what_changes": "the precursor"}, {"series": "Selective deposition: Ru(tmm)(CO)₃ [tricarbonyl(trimethylenemethane)ruthenium] on a layer of each inhibitor on bare TiN(100)", "what_changes": "the inhibitor"}], "method": {"slab": "The slab was cut from the bulk crystal, with 4 atomic layers. The lowest 2 are held at the bulk's places. Its pattern was then repeated in a wider cell. Learned potentials proposed the layer's packing. For this record DFT relaxed all but the 80 held atoms of the slab's 184 (Ti₈₀C₆H₁₅N₈₀I₃), in a periodic cell of 13.36 by 13.36 Å at 90° (1.78 nm²) that is 25 Å high. Those atoms and that height are the full layer's.", "dft": "Plane-wave PAW DFT, with a cutoff of 540 eV (around which the plane waves fade out), a 2×2 mesh of k-points shifted from Γ by 0.5 and 0.5 of a step, Gaussian smearing of 0.2 eV and a dipole correction. Each gas is one molecule in a box, at the same cutoff. Structures were converged on r²SCAN+rVV10's own forces, to 0.05 eV/Å, or at worst 0.1, unless a doubt says otherwise, by our optimiser, in which a learned potential only chooses the next point. Each energy is then a single point with a search for lower electronic states, magnetic ones included. The values in optB88-vdW and rev-vdW-DF2 are such single points on r²SCAN+rVV10's structures, and not those methods' own minima or saddles.", "search": "The structures were proposed by the potential PET-MAD (PET-MAD-S 1.6, learned from r²SCAN without spin), with D3(BJ) added. For binding, the whole precursor was dropped on the layer from up to 28 starts, and the lowest were briefly annealed with the layer. A reaction's own start counts as bound too, unless the potential's way in to it has a hump that would hinder it. A lower start behind such a hump is noted, or listed as a reaction if it binds by over 1.8 eV. Each search's energies count from the lowest, in DFT, of a few forms of the layer alone, among them any lower one that it had itself made. These reactions were searched, unless a note says otherwise: the sort that is fastest on the clean face and up to two others, at the roomiest places that the layer leaves, and the likeliest of a few sorts of attack on the inhibitor. For each, the precursor was lowered into the layer from up to 28 starts, held with its bonds half made, and annealed. The lowest structures were climbed to saddles, or scanned along those bonds. Where the top was low, the precursor was also drawn back out by stages, to look for a higher point on its way in. DFT then converged the best path's top and its products, but didn't follow the path between them. A saddle has a negative curvature in DFT along the reacting bonds, and may have soft unstable motions besides. Where none was reached, the top is a structure that springs held, without the springs' energy, which can lie above or below the true saddle. Where the way in has a top too, the values are for the one whose free energy at 500 K is estimated to be higher, and each rate takes whichever is higher by its own method and temperature. A second learned potential also annealed some of the best structures, and its structure is used where DFT found that clearly lower. A lower pose or path, or another reaction altogether, may exist.", "states": "All of these are r²SCAN+rVV10's, unless a key names another method. An atom's number is its place in the cell, and a bonded neighbour is any atom within about 1.3 times the sum of the covalent radii, which at a saddle can be a mere contact. Energies count from the surface before the step, with any arriving gas far away. Atoms' moments are Hirshfeld's. The dipole is the whole cell's, and is positive where its positive end is on top. The room above a site is the mean distance to the inhibitors' nearest heavy atom from points 1.5, 3 and 4.5 Å above it, each counted up to 6 Å. Positions are those of the precursor and the atoms that hold it, with the vacuum along +z.", "rates": "Rates are by transition-state theory, from each named method's energies on r²SCAN+rVV10's structures, with a value for each temperature. The spread is the range of the methods' logarithms. rev-vdW-DF2 and optB88-vdW are close kin, so their agreement shows little. Gases are ideal, with their translation, rigid rotation, symmetry number and spin. Estimated vibrations come from a rule of ours, which turns a gas's rigid motions into soft vibrations and is fitted to calculated ones, so their prefactors are only typical ones. On 919 calculated states, most of them outside that fit, it misses the free energy's thermal part by 12% on average (about 13-fold in a rate at 280 °C), and by far more with bulky ligands, so it's shifted to match a like calculated state where there is one. For a bulky precursor that is bonded or reacting on an insulator's layer, that shift instead comes from fits of ours to how tightly its structure is held, made on about 4,000 calculated states. With each face left out in turn, they miss those states' thermal part by 5% on average (about threefold in a rate at 250 °C). They're less sure in the most crowded states, and at a top that is no saddle. On a conductor's layer the same fits are used, and are less sure, since they were made on insulators. They're corrected there by half of their mean miss on the clean face, for that precursor or else for others. Every site is taken to cover 0.2 nm², to match the calculated one, to ignore its neighbours and to trap each molecule that strikes it while it's empty. Desorption follows from that by detailed balance. “At once” marks a constant over kT/h, about 10¹³ s⁻¹, where this theory fails and no spread is given. A reaction's rate is how fast an unreacted site is converted for good, if that were its only reaction. A product can fall back until its by-product leaves, or until a further step uses it up, which is assumed to take a second. Only the time that a site spends unreacted is counted, so a rate can exceed that step's. The rate includes the wait for a molecule, so it can't exceed the collisions, and methods that all reach that limit may still differ on the barrier. Tunnelling, other conformers and a weakly bound molecule's free gliding are left out, so the spread isn't the whole error. These are single steps on an ideal face, and not rates of growth."}, "known_errors": ["This method's transition states missed our check against measurements: r²SCAN+rVV10 put 18 of 19, mostly of small molecules on silicon and metals, lower against the gas than experiments do, and was off by 0.38 eV on average (76% of their mean size, or 3.7 decades in a rate at 250 °C), and rev-vdW-DF2 by 0.30 eV (59%). A second check judged r²SCAN+rVV10's mean errors by pass marks that we fixed beforehand. Its measurements are mostly of small molecules, and its desorptions mostly of weakly bound ones, near 200 K. The 55 free-energy barriers to desorption from metals were 22% off, mostly too high, which passes, but is no better than guessing one value for all (rev-vdW-DF2 was 30% off, mostly too low, and misses). Without Au and Ag r²SCAN+rVV10's error is 32%, which would miss. The 31 on bare oxides and graphite were 18% off, which passes (rev-vdW-DF2 was 29% off, and misses). The 20 prefactors of desorption were 1.5 decades off, mostly too high, which only just passes, but is no better than guessing one value for all. The 16 free-energy barriers to a first reaction on metals were 26% off, mostly too low, which misses (rev-vdW-DF2 was 26% off, mostly too low, and misses). The 14 free-energy barriers to a layer's decomposition on metals were 51% off, mostly too high, which misses, and is no better than guessing one value for all (rev-vdW-DF2 was 50% off, and misses). The worst was four times too high, in a perfect layer that left its fragments no free site, and 3 more layers gave no value. The 10 chances that a precursor reacts at a collision were 4.2 decades off, too high in 8, which misses, and is no better than guessing one value for all (rev-vdW-DF2 was 4.0 decades off, too high in 8, and misses). About half of those references are our estimates from the dose that saturates a face, whereas the calculation is for its best site. The 12 chances that H₂ or CH₄ reacts at a collision with a metal were 1.6 decades off, too high in 12, which passes (rev-vdW-DF2 was 1.0 decades off, too high in 10, and passes). The 43 full layers' densities were 27% off, which misses. On metals the outcome was right for 42 of 43 molecules that react on heating, and 18 of 27 that leave whole, which misses. Another 5 of its slowest cases hadn't ended. No rate was checked for a precursor of Mo, Ru or Hf, on a native oxide, or for any precursor on a layer.", "The layer is one packing in a small periodic cell, on an ideal slab, and a missing molecule repeats in every cell. A real layer has a range of gaps, and boundaries and dirt, and can spread aside to make room. A co-reactant can also change it, as by hydrolysing a silane's remaining ligands. So these numbers don't say whether a real film grows. No barrier in a layer has been checked against a measurement.", "Forty cases on layers were searched again, from another seed and with twice the effort. In r²SCAN+rVV10, 76 bound states moved by 0.06 eV on average (5% of the binding), and three were lower by 0.2 to 0.9 eV. 126 reactions' tops moved by 0.15 eV (13% of their mean distance from the gas's level): 12 were lower by 0.2 to 1.3 eV, and 14 higher by 0.2 to 1.0. So the fastest rate at 250 °C moved over a hundredfold on 17 of 75 faces. Both searches share their potentials and their rules for sites, and can miss the same path.", "Outside the rates, energies are electronic ones, extrapolated to no smearing, with no zero-point, thermal or entropy terms and no spin–orbit coupling. They hold for this slab and coverage, and the slab's size wasn't varied for this case.", "These are calculated steps on ideal slabs, and no forecast of whether or where a film grows, even where the methods agree. A rule that we built on such steps called 22 of 50 published cases of selective deposition rightly (44%), where always saying “no selectivity” gets 25."], "on_the_full_layer": {"the_layer_alone": {"room_above_the_roomiest_site_Å": 4.6, "work_function_eV": 4.82, "dipole_e_Å": -2.28}, "binding": {"doubts": ["Some of these results are doubtful; see the notes after them."], "value": {"quantity": "adsorption energy of the whole precursor, which is negative where it binds", "eV": {"r²SCAN+rVV10": -1.4, "optB88-vdW": -1.35, "rev-vdW-DF2": -1.07}, "agreement": "The slab's 3 methods with dispersion agree on the sign, and span 0.33 eV, or 24% of r²SCAN+rVV10's value."}, "held_by": "bonding of its O to the face's Ti", "shortest_distances_Å": {"its O to the face's Ti": 2.38}, "height_of_its_Ru_above_the_undisturbed_layer's_highest_heavy_atom_Å": 1.0, "bader_charge_of_the_bound_molecule_e": -0.07, "notes": ["optB88-vdW's values are less sure, since the program warned of the bound precursor (density in vacuum).", "rev-vdW-DF2's values are less sure, since the program warned of the bound precursor (density in vacuum)."], "notes_on_the_results": {"doubts": ["The program warned of the electronic state or energy of the bound precursor (density in vacuum)."]}}, "reactions": [{"sort": "scission of its Ru–CO bond", "equation": "Ru(tmm)(CO)₃ → Ru(tmm)(CO)₂* + CO*"}], "not_searched": ["No attack on the inhibitor was searched, since none of the usual sorts suits it and this precursor.", "The clean face's reaction Ru(tmm)(CO)₃ → C₇H₅O₃Ru* + H*, by C–H scission, with the H going to the face's N wasn't searched here.", "The clean face's reaction Ru(tmm)(CO)₃ → RuC₇H₆O₃*, with new covalent bonds wasn't searched here."], "rates": {"celsius": [150, 250, 350], "gas_pressure_Pa": 10, "log10_collisions_with_a_site_per_second": [4.2, 4.2, 4.1], "the_whole_molecule": {"vibrations": "estimated", "entropy_of_adsorption_J_per_mol_K_at_250_C_and_1_bar": -187, "desorption": {"log10_prefactor_per_second_at_250_C": 17.7, "arrhenius_activation_energy_eV_at_250_C": {"r²SCAN+rVV10": 1.32, "rev-vdW-DF2": 0.99, "optB88-vdW": 1.27}, "log10_rate_constant_per_second": {"r²SCAN+rVV10": [2.0, 5.0, 7.0], "rev-vdW-DF2": [6.0, 8.2, 9.7], "optB88-vdW": [2.6, 5.5, 7.5], "spread": [4.0, 3.2, 2.7]}}, "log10_share_of_sites_taken_if_it_did_not_react": {"r²SCAN+rVV10": [0.0, -0.9, -2.9], "rev-vdW-DF2": [-1.8, -4.1, -5.6], "optB88-vdW": [0.0, -1.4, -3.3], "spread": [1.8, 3.2, 2.7]}}, "reactions": [{"equation": "Ru(tmm)(CO)₃ → Ru(tmm)(CO)₂* + CO*"}]}}, "on_the_layer_with_one_molecule_missing": {"the_layer_alone": {"room_above_the_roomiest_site_Å": 6.0, "work_function_eV": 4.41, "dipole_e_Å": -1.86}, "binding": {"doubts": ["Some of these results are doubtful; see the notes after them."], "value": {"quantity": "adsorption energy of the whole precursor, which is negative where it binds", "eV": {"r²SCAN+rVV10": -1.16, "optB88-vdW": -1.14, "rev-vdW-DF2": -0.88}, "agreement": "The slab's 3 methods with dispersion agree on the sign, and span 0.28 eV, or 24% of r²SCAN+rVV10's value."}, "held_by": "bonding of its O to the face's Ti", "shortest_distances_Å": {"its O to the face's Ti": 2.45}, "height_of_its_Ru_above_the_undisturbed_layer's_highest_heavy_atom_Å": 0.8, "bader_charge_of_the_bound_molecule_e": -0.09, "notes": ["optB88-vdW's values are less sure, since the program warned of the bound precursor (density in vacuum).", "rev-vdW-DF2's values are less sure, since the program warned of the bound precursor (density in vacuum)."], "notes_on_the_results": {"doubts": ["The precursor binds less strongly here than on the full layer. That layer's pose was tried here too, less the missing molecule, and did worse than there.", "The program warned of the electronic state or energy of the bound precursor (density in vacuum)."]}}, "reactions": [{"sort": "scission of its Ru–CO bond", "equation": "Ru(tmm)(CO)₃ → Ru(tmm)(CO)₂* + CO*"}], "not_searched": ["No attack on the inhibitor was searched, since none of the usual sorts suits it and this precursor.", "The clean face's reaction Ru(tmm)(CO)₃ → C₇H₅O₃Ru* + H*, by C–H scission, with the H going to the face's N wasn't searched here.", "The clean face's reaction Ru(tmm)(CO)₃ → RuC₇H₆O₃*, with new covalent bonds wasn't searched here."], "rates": {"celsius": [150, 250, 350], "gas_pressure_Pa": 10, "log10_collisions_with_a_site_per_second": [4.2, 4.2, 4.1], "the_whole_molecule": {"vibrations": "estimated", "entropy_of_adsorption_J_per_mol_K_at_250_C_and_1_bar": -189, "desorption": {"log10_prefactor_per_second_at_250_C": 17.8, "arrhenius_activation_energy_eV_at_250_C": {"r²SCAN+rVV10": 1.08, "rev-vdW-DF2": 0.8, "optB88-vdW": 1.06}, "log10_rate_constant_per_second": {"r²SCAN+rVV10": [4.9, 7.4, 9.1], "rev-vdW-DF2": [8.3, 10.1, 11.3], "optB88-vdW": [5.1, 7.6, 9.2], "spread": [3.4, 2.7, 2.2]}}, "log10_share_of_sites_taken_if_it_did_not_react": {"r²SCAN+rVV10": [-0.8, -3.2, -4.9], "rev-vdW-DF2": [-4.0, -5.9, -7.2], "optB88-vdW": [-0.9, -3.4, -5.1], "spread": [3.2, 2.7, 2.3]}}, "reactions": [{"equation": "Ru(tmm)(CO)₃ → Ru(tmm)(CO)₂* + CO*"}]}}, "run_times": ["annealing of the layer with the learned potential PET-MAD and D3(BJ), 2 runs (176 to 184 atoms): 499 to 876 s each on 16 vCPUs (AMD EPYC).", "search for the precursor's poses on the layer with the learned potential PET-MAD and D3(BJ), 2 runs (193 to 201 atoms): 1,018 to 1,048 s each on 16 vCPUs (AMD EPYC).", "search for the precursor's reaction in the layer with the learned potential PET-MAD and D3(BJ), 2 runs (193 to 201 atoms): 2,689 to 2,911 s each on 16 vCPUs (AMD EPYC).", "r²SCAN+rVV10 relaxation of a molecule in the DFT code, with the learned potential PET-MAD choosing the steps (17 atoms): 42 s on 8 vCPUs (AMD EPYC).", "r²SCAN+rVV10 single point of a molecule in the DFT code, with a search for lower electronic states (17 atoms): 45 s on 8 vCPUs (AMD EPYC).", "r²SCAN+rVV10 relaxation, with the learned potential PET-MAD choosing the steps, 16 runs (176 to 201 atoms): 278 to 1,035 s each on 16 vCPUs (AMD EPYC, Intel Xeon).", "anneals by molecular dynamics, and relaxations with a learned potential, and not DFT, 7 runs (193 to 201 atoms): 125 to 211 s each on one shared H100.", "r²SCAN+rVV10 single point, with a search for lower electronic states, 8 runs (176 to 201 atoms): 1,024 to 5,975 s each on 16 vCPUs (AMD EPYC, Intel Xeon).", "r²SCAN+rVV10 search for a saddle in the DFT code, with the learned potential PET-MAD choosing the steps, 4 runs (193 to 201 atoms): 455 to 1,706 s each on 16 vCPUs (AMD EPYC, Intel Xeon).", "a run of the DFT code that needed more memory (201 atoms): 2,026 s on 16 vCPUs (Intel Xeon).", "r²SCAN+rVV10 single point, with a search for lower electronic states (201 atoms): 638 s on 32 vCPUs (AMD EPYC).", "rev-vdW-DF2 single point, with a search for lower electronic states, 7 runs (176 to 201 atoms): 298 to 1,196 s each on 16 vCPUs (AMD EPYC, Intel Xeon).", "optB88-vdW single point, with a search for lower electronic states, 7 runs (176 to 201 atoms): 323 to 2,010 s each on 16 vCPUs (AMD EPYC, Intel Xeon).", "rev-vdW-DF2 single point of a molecule in the DFT code, with a search for lower electronic states (17 atoms): 36 s on 8 vCPUs (AMD EPYC).", "optB88-vdW single point of a molecule in the DFT code, with a search for lower electronic states (17 atoms): 38 s on 8 vCPUs (AMD EPYC).", "rev-vdW-DF2 single point, with a search for lower electronic states (193 atoms): 426 s on 32 vCPUs (AMD EPYC).", "optB88-vdW single point, with a search for lower electronic states (193 atoms): 312 s on 32 vCPUs (AMD EPYC)."]}